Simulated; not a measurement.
{"formula": "Tl2Ra3O5Cl2", "space_group": "I4/mmm", "property": "optical response and colour of a metal", "method": {"name": "r²SCAN", "program": "dft", "known_error": "In our tests on 21 metals, its reflectance near 633 nm missed the measured one by 4 percentage points in the median, but by 19 to 28 in copper, TiN and AuAl₂, and in an earlier test by 38 in VN."}, "notes": ["The spectrum is that of independent particles, without local fields or spin–orbit coupling. The free electrons' damping isn't calculated, but taken as 0.1 eV. The transitions between bands are smeared by 0.1 eV, and their lifetimes, which would smooth peaks and dips, are left out.", "A reflectance is a flat surface's at normal incidence, and the colour is that of its mirror reflection in daylight. They and ε are means over polarisations. The film is free-standing and has that mean ε, and the sunlight is AM1.5G. The sphere is far smaller than the wavelength, and a value for a range is a mean over photon energy. The dip is the lowest clear local minimum from 390 to 750 nm, and its place is only rough.", "The remaining notes are on the crystal's structure and ground state.", "Nearly all the compounds of Ra from which the hull is built are copies of like elements' compounds, so a missing competing phase is likelier than usual."], "caution": "Some of these results are doubtful; see the notes after them.", "structure": {"cell": {"a": 4.416, "c": 25.982}, "sites": [["Tl", "4e", 0, 0, 0.4166], ["Ra", "2a", 0, 0, 0], ["Ra", "4e", 0, 0, 0.1619], ["O", "2b", 0, 0, 0.5], ["O", "8g", 0, 0.5, 0.0942], ["Cl", "4e", 0, 0, 0.2938]], "relaxed_in": "r²SCAN", "starting_structure": "a calculated one, made by putting other elements into a structure from the Materials Project or the Crystallography Open Database, with its cell estimated from like compounds, by learned potentials and a fit to DFT's volumes"}, "values": {"unscreened_plasma_energy_of_free_electrons_eV": null, "polarisation_of_plasmon_and_onset": "none, as they are those of the mean ε", "lowest_plasmon_eV": null, "interband_onset_eV": 1.18, "reflectance_percent": {"450 nm": 15, "550 nm": 14, "633 nm": 13, "650 nm": 13}, "permittivity_at_633_nm": {"ε1": 4.3, "ε2": 0.97}, "dip_in_reflectance": {"wavelength_nm": 700, "reflectance_percent": 12}, "interband_ε2": {"0.5 eV": 0.0, "0.75 eV": 0.0, "1 eV": 0.05, "1.25 eV": 1.6, "1.5 eV": 1.5, "2 eV": 0.93, "3 eV": 1.5, "5 eV": 2.2}, "colour_CIELAB": {"L*": 45, "a*": -4, "b*": -1, "C*": 4}, "sunlight_absorbed_by_an_opaque_piece_percent": 85, "daylight_through_a_10_nm_film_percent": 86, "width_of_hyperbolic_range_eV": 0.29, "absorption_of_a_small_sphere_in_water_um2_per_um3": {"400 to 700 nm": 5.0, "700 to 1350 nm": 2.8}, "mean_interband_ε2_from_800_to_2500_nm": 0.63}, "ground_state": {"method": "r²SCAN", "program": "dft", "energy_above_hull_meV_per_atom": 0, "magnetic_order": "none"}, "notes_on_the_results": {"notes": ["In this method it is a semimetal, whose few free carriers depend on how the Fermi level is smeared. Their plasma energy comes out about 1.2 eV (1.5 across c and 0.2 along c), which is too rough to count as a value, and the plasmon gets none either.", "Up to 8 eV, the mean ε₂ of the transitions between bands has local peaks of 1.8 at 1.4 eV, 2.9 at 4.4 eV and 3.8 at 7.3 eV. It first reaches 1 at 1.18 eV.", "Between 0.5 and 5 eV, a small sphere of it in water absorbs with its most prominent peak at 0.51 eV, where its cross-section for each volume is 21 μm² per μm³ and ε is −3.3 + 1.7i for the polarisation that absorbs most. By 5 eV that cross-section has risen further, to 28. The sphere's plasmon needs ε₁ near −3.5 and a small ε₂.", "From 0.3 eV, the lowest energy that is looked at, to 0.59 eV the crystal is hyperbolic: ε₁ is negative for one polarisation and positive for another, and in both larger in size than ε₂. The loss matters least at 0.38 eV, where ε is −9.8 + 3.9i across c and 4.7 + 0.07i along c. Its upper end is set by the negative ε₁, and just beyond it ε is −0.95 + 1.0i across c."]}, "run_times": {"this_property": ["r²SCAN single point with independent-particle optics (12 atoms, 256 k-points, 88 empty bands, k·p interpolation between the k-points): 16 min on 4 vCPUs (AMD EPYC)."]}}